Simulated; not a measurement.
{"formula": "Pd2P", "space_group": "Fm-3m", "property": "relaxed structure and formation energy", "method": {"name": "r²SCAN", "program": "dft", "known_error": "On compounds other than oxides and halides in our tests, it missed measured formation enthalpies by 0.06 eV per atom and volumes by 1.6% on average. Its competing phases and elements may have used any of our builds. Put on one zero, their energies agreed within 0.13 meV per atom in nine of ten, but about one magnetic run in fifty ended in another state."}, "notes": ["A learned potential took the relaxation's first steps, and DFT finished it. No distortion of lower symmetry was looked for, except any that an order of spins or orbitals brings, so the crystal may be unstable against one.", "The hull is built from a list of measured and predicted phases of these elements, in the same method. Most of those were relaxed by a learned potential and then loosely by DFT, which in a few left the potential's cell as it was.", "In our tests the cohesive energies of 22 transition metals missed by 0.4 eV per atom on average, and a compound carries its elements' errors in proportion.", "The states at the Fermi level are averaged over about 0.1 eV.", "The formation energy is relative to fcc Pd (ferromagnetic in r²SCAN, unlike the real metal; the moments lower that metal by about 10 meV per Pd atom) and black P (measured enthalpies usually start from red P or else from white P, which lies higher)."], "values": {"formation_energy_eV_per_atom": -0.434, "energy_above_hull_meV_per_atom": 73, "cohesive_energy_eV_per_atom": 4.3, "band_gap_eV": 0.0, "states_at_fermi_level_per_eV_per_atom": 0.62, "unenhanced_sommerfeld_coefficient_mJ_per_K2_per_mol_of_atoms": 1.46, "density_g_per_cm3": 8.79, "volume_Å3_per_atom": 15.35, "magnetic_order": "none", "dimensions_of_bonding": 3, "is_polar": false, "nearest_neighbours_Å": {"Pd–P": 2.46}, "neighbours": {"Pd": "4 P at 2.46 Å and 6 Pd at 2.84 Å [PdP₄ tetrahedron]", "P": "8 Pd at 2.46 Å [PPd₈ cube]"}, "lowest_mixture_of_other_formulas": [{"formula": "Pd3P", "space_group": "Pnma", "share_of_atoms": 0.8, "formation_energy_eV_per_atom": -0.509, "structure_is_from": "the Materials Project"}, {"formula": "PdP2", "space_group": "C2/c", "share_of_atoms": 0.2, "formation_energy_eV_per_atom": -0.497, "structure_is_from": "the Materials Project"}], "energy_above_that_mixture_meV_per_atom": 73}, "structure": {"cell": {"a": 5.69}, "sites": [["Pd", "8c", 0.25, 0.25, 0.25], ["P", "4a", 0, 0, 0]], "relaxed_in": "r²SCAN", "before_relaxation": {"source": "a calculated one from the Alexandria database", "space_group": "Fm-3m", "cell": {"a": 5.732}, "sites": [["Pd", "8c", 0.25, 0.25, 0.25], ["P", "4a", 0, 0, 0]]}}, "notes_on_the_results": {"notes": ["Through its 4 P, Pd shares edges with 6 Pd, and corners with 16 Pd (Pd–P–Pd 109 to 180°).", "Another structure of this formula, one built by analogy with a form of Pd₂As, in space group Cmc2_1, lies 5 meV per atom below the crystal. That structure has a formation energy of −0.439 eV per atom and 14.6 Å³ per atom, and is listed with 12 atoms in its primitive cell. On its own mesh of k-points, that structure's gap is zero in r²SCAN.", "No lower state came from starting with parallel spins."]}, "run_times": {"relaxation_and_ground_state": ["The learned potential PET-MAD, first guess at the structure, which DFT may not use (3 atoms): 11 s on 4 vCPUs (Intel Xeon).", "r²SCAN single point, 4 runs (3 atoms): from 4 s (9×9×9 k-mesh, light settings) to 5 s (9×9×9 k-mesh, spin-polarised, light settings) on 4 vCPUs (Intel Xeon), summing to 18 s.", "r²SCAN relaxation, 2 runs (3 atoms, 4 steps): 6 s (9×9×9 k-mesh) and 8 s (17×17×17 k-mesh) on 4 vCPUs (Intel Xeon).", "r²SCAN single point with band energies (3 atoms, 1,024 k-points, bands at 145 k-points): 6 s on 4 vCPUs (Intel Xeon).", "Together these used 3.3 vCPU-minutes."]}}